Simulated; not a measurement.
{"material": "amorphous Si₆₆B₃₄ oxynitride with 60% N", "nominal_atomic_percent": {"B": 14.12, "N": 35.08, "O": 23.39, "Si": 27.41}, "how_its_cells_were_made": "The learned potential PET-MAD-S 1.6 cooled 6 melts of about 100 atoms (starting temperature 3800 to 4400 K) at 110 to 120 K/ps, with its pressure corrected to DFT's, to 45% of their starting temperature, and then to 300 K in a few ps. VASP, in r²SCAN+rVV10 without spin, then relaxed each glass's atoms and volume at 0 K. Springs kept the hot anions from pairing. So fast a quench leaves more disorder than a real glass has, and the composition may really crystallise or unmix.", "caution": "Some of these results are doubtful; see the notes after them.", "cells": 6, "density": {"method": "The volume that VASP's r²SCAN+rVV10 gave after the learned potential's quench.", "known_error": "It was 4% from the measured density (root mean square) in 45 oxide glasses and dense films.", "g_per_cm3": 2.54}, "thermal_conductivity": {"method": "Calculated by the harmonic theory of Allen and Feldman, in r²SCAN+rVV10 without spin, by our plane-wave PAW DFT code. That relaxed each cell's atoms again at its volume, to 0.003 eV/Å, and found its force constants by perturbation theory, at 500 eV and Γ. They were interpolated to 4×4×4 wavevectors, with the long-ranged forces of the Born charges. A mode's diffusivity sums its couplings to the others by the heat flux, and we gave that sum's delta function a Gaussian's standard deviation of 1.9 to 2 meV, which is four spacings of the lower half of the modes. The modes have Bose–Einstein statistics, and the structure is frozen at every temperature. Anharmonicity, the long free paths of sound waves, any electrons' heat and a film's interfaces are left out.", "known_error": "It usually reads low, and it failed its check on films. For about 55 bulk oxide glasses at room temperature, it gave a median 0.8 of the measured value, and 0.65 to 1.1 for eight in ten. About a quarter of those were measured as diffusivities, which we multiplied by our own heat capacities. For 19 oxide and nitride films the median was 0.8 too, but that range was 0.5 to 1.6, and it predicted the changes between one laboratory's films no better than assuming none. In–Zn and In–Ga–Zn oxides read 0.45 to 0.75, and no oxide of Hf or Zr could be checked. Other temperatures are nearly unchecked, and the cold values can be much lower still, as Si₃N₄'s was at 100 K.", "numerical_tests": "In tests on three to fourteen oxide cells each, other k-points, a higher cutoff or HSE06 moved the value at 300 K by under 2%. Twice the atoms moved Al₂O₃'s by 2%, and SiO₂'s by −1 ± 8%. VASP's force constants, with our own sum, agreed within 3% in two cells.", "cautions": ["Some of these results are doubtful; see the notes after them."], "at_300_k_w_per_m_k": 1.04, "its_standard_error_over_the_cells": 0.04, "by_cell_at_300_k_w_per_m_k": {"1": 0.979, "2": 1.25, "3": 0.974, "4": 1.01, "5": 1.04, "6": 1.0}, "thermal_diffusivity_at_300_k_mm2_per_s": 0.555, "by_temperature_w_per_m_k": {"100 K": 0.409, "150 K": 0.633, "200 K": 0.806, "250 K": 0.94, "300 K": 1.04, "400 K": 1.19, "500 K": 1.28, "600 K": 1.34}, "notes_on_the_results": {"cautions": ["In cell 2, halving or doubling the Gaussian changes the value at 100 K by 11%."]}}, "minimum_thermal_conductivity": {"method": "Cahill and Pohl's formula, for comparison, with the speeds of sound from Voigt's averages of VASP's r²SCAN+rVV10 elastic constants. For those a learned potential proposed how the ions follow a strain.", "known_error": "For about 75 oxides and nitrides, the value at 300 K was a median 1.0 times the measured one, and 0.7 to 1.6 for eight in ten. Such cells' Young's moduli average about a fifth under the measured ones, so the speeds are probably a tenth low.", "longitudinal_and_transverse_speeds_km_per_s": [8.28, 4.83], "at_300_k_w_per_m_k": 1.4, "at_high_temperature_w_per_m_k": 1.9}, "thermodynamics": {"method": "Our harmonic sums over the same r²SCAN+rVV10 modes of our DFT code, at constant volume.", "known_error": "They weren't checked against measurements. They leave out anharmonicity, expansion, the glass transition and the configurational entropy.", "heat_capacity_j_per_g_k": {"100 K": 0.201, "150 K": 0.356, "200 K": 0.499, "250 K": 0.628, "300 K": 0.739, "400 K": 0.914, "500 K": 1.04, "600 K": 1.12}, "vibrational_entropy_at_300_k_j_per_k_and_mole_of_atoms": 10.5, "zero_point_energy_mev_per_atom": 118.0}, "vibrations": {"method": "Our sums over the same harmonic r²SCAN+rVV10 modes and Allen–Feldman diffusivities of our DFT code, with the cells pooled. A participation ratio is 1 where all atoms share a mode's energy equally.", "known_error": "They weren't checked against measurements. In four cells of various glasses, VASP's wavenumbers agreed within about 5 cm⁻¹ (root mean square). So small a cell describes the lowest band poorly, and overstates a localised mode's participation ratio.", "columns": ["per cent of the modes", "their mean diffusivity in mm²/s", "per cent of the conductivity at 300 K", "their mean participation ratio at Γ", "per cent of the infrared intensity at Γ, by the Born charges of every cell"], "by_wavenumber_per_cm": {"0 to 100": [2.1, 1.336, 9.4, 0.32, 0.0], "100 to 200": [8.3, 0.826, 22.4, 0.44, 0.2], "200 to 300": [10.6, 0.673, 21.5, 0.44, 0.7], "300 to 400": [11.2, 0.58, 17.7, 0.47, 2.2], "400 to 500": [10.6, 0.462, 11.5, 0.45, 4.8], "500 to 600": [7.6, 0.407, 6.1, 0.42, 3.5], "600 to 700": [8.7, 0.325, 4.5, 0.33, 4.9], "700 to 800": [7.7, 0.264, 2.6, 0.32, 7.3], "800 to 900": [7.5, 0.22, 1.7, 0.27, 14.1], "900 to 1000": [6.9, 0.2, 1.0, 0.21, 14.8], "1000 to 1100": [6.3, 0.218, 0.8, 0.19, 13.9], "1100 to 1200": [4.4, 0.206, 0.4, 0.14, 11.4], "1200 to 1300": [3.7, 0.208, 0.2, 0.12, 8.5], "1300 to 1400": [2.5, 0.202, 0.1, 0.1, 7.5], "1400 to 1500": [1.4, 0.128, 0.0, 0.04, 3.8], "1500 to 1600": [0.1, 0.109, 0.0, 0.02, 0.5], "1600 to 1700": [0.1, 0.052, 0.0, 0.02, 0.5], "1700 to 1800": [0.1, 0.075, 0.0, 0.05, 0.9], "1800 to 1900": [0.1, 0.059, 0.0, 0.02, 0.3], "1900 to 2000": [0.1, 0.022, 0.0, 0.02, 0.3]}}, "dielectric_response": {"method": "Perturbation theory in r²SCAN+rVV10 by our DFT code, on a shifted 2×2×2 mesh, with the ions' part from the harmonic modes at Γ. One soft mode can dominate that part in a cell, so these are medians over every cell.", "known_error": "These weren't themselves checked against measurements. In 356 oxide cells both constants were a median 2% above those of a method in VASP, whose static constant erred by about 25% against measured oxides. That one was 1.6 to 1.8 times too high for five of nine films with much La or Zr, and only 0.4 to 0.6 of the four highest measured constants, those of Nb₂O₅, SrTa₂O₆, LaLuO₃ and a bismuth borate.", "electronic_dielectric_constant": 3.13, "static_dielectric_constant": 5.73, "mean_born_charges_e": {"B": 2.11, "N": -2.13, "O": -1.83, "Si": 3.2}}, "notes_on_the_results": {"caution": ["In these cells, as last relaxed in r²SCAN+rVV10 by our DFT code, boron has only two neighbours within 2 Å at 3 of 84 sites. The learned potential's fast quench often leaves such atoms, which a real glass needn't have. In r²SCAN+rVV10, cells with them typically have a harmonic mode at 1,800 to 2,100 cm⁻¹, which cells without them lack."]}, "run_times": ["r²SCAN+rVV10 relaxation, perturbation theory with a field and Allen–Feldman sums in our DFT code, 6 runs (96 to 101 atoms): 308 to 414 s each on 16 vCPUs (AMD EPYC)."]}